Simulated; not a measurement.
{"formula": "Pb2NbO2(SeO3)2Cl", "space_group": "P2_1", "property": "orbital make-up of the electronic states", "method": {"name": "r²SCAN, with Löwdin's projections of the states", "program": "our DFT code", "known_error": "In our tests on 61 crystals, our DFT code and VASP agreed within 0.05 eV on a centre and 1 point on a share nine times in ten, but another choice of orbitals often changes a share by 10 to 60% of itself, and typically moves a centre by 0.1 eV, or by 0.3 for an early metal's d and 0.7 for a metal's p."}, "notes": ["Our DFT code projects the states on free atoms' orbitals, made orthogonal by Löwdin's method, and our own script averages over energy, so counts and shares are approximate.", "A shell's centre is the mean energy of the middle 80% of its filled states, over all its element's atoms, and its marks are the means around their 10% and 90% points. Its count includes its share of the bonds, so a formally empty shell has one too.", "What a shell has below the lowest energy that is counted, as in the 2s bands of N, O and F, is left out, so its count can be short.", "Energies are from the valence-band top, and states are counted down to −12 eV, or −17 for Pb 6s. A shell may have gaps between its marks, so its centre is a mean and needn't be a level. Weight in a distant band can pull a mark far out, and the centre too.", "The shares of the highest filled and the lowest empty state are means over any states that are degenerate with them. Those within 0.3 eV can differ, since a flatter band nearby can outweigh that state.", "The rest of the states lies in shells that aren't named, such as most elements' outer s, or in no orbital, as between the atoms. Most metals' empty p shells aren't projected on, so their neighbours' counts and shares take in part of that weight.", "These states are calculated without spin–orbit coupling, which would split Pb 6p and Se 4p.", "The remaining notes are on the crystal's structure and ground state.", "The gap in r²SCAN is typically 20 to 30% too narrow, by our tests."], "structure": {"cell": {"a": 8.656, "b": 5.429, "c": 10.803, "beta": 112.31}, "sites": [["Pb", "2a", 0.1837, 0, 0.202], ["Pb", "2a", 0.3122, 0.4523, 0.5213], ["Nb", "2a", 0.342, 0.4465, 0.9302], ["Se", "2a", 0.1142, 0.9479, 0.7932], ["Se", "2a", 0.483, 0.4443, 0.2715], ["Cl", "2a", 0.1421, 0.9306, 0.4523], ["O", "2a", 0.0918, 0.3998, 0.2654], ["O", "2a", 0.1262, 0.2184, 0.8807], ["O", "2a", 0.1759, 0.7344, 0.923], ["O", "2a", 0.3185, 0.3815, 0.1267], ["O", "2a", 0.3289, 0.505, 0.7648], ["O", "2a", 0.421, 0.6967, 0.3339], ["O", "2a", 0.4383, 0.2198, 0.3672], ["O", "2a", 0.4695, 0.1415, 0.9637]], "relaxed_in": "r²SCAN", "starting_structure": "a measured one from the Crystallography Open Database"}, "values": {"filled_shells": {"Pb 6s": {"electrons_per_atom": 1.9, "centre_eV": -5.35, "lower_mark_eV": -7.0, "upper_mark_eV": -0.6}, "Pb 6p": {"electrons_per_atom": 0.9, "centre_eV": -2.79, "lower_mark_eV": -5.6, "upper_mark_eV": -1.1}, "Nb 4d": {"electrons_per_atom": 2.6, "centre_eV": -3.73, "lower_mark_eV": -5.8, "upper_mark_eV": -1.9}, "Se 4p": {"electrons_per_atom": 2.1, "centre_eV": -4.84, "lower_mark_eV": -6.5, "upper_mark_eV": -1.2}, "Cl 3p": {"electrons_per_atom": 5.5, "centre_eV": -1.49, "lower_mark_eV": -3.0, "upper_mark_eV": -0.5}, "O 2p": {"electrons_per_atom": 4.8, "centre_eV": -2.69, "lower_mark_eV": -5.9, "upper_mark_eV": -0.8}}, "shares_within_0.3_eV_of_the_valence_band_top_percent": {"O 2p": 54, "Cl 3p": 18, "Pb 6s": 15, "Se 4p": 4, "Pb 6p": 2, "Nb 4d": 1, "the rest": 6}, "shares_within_0.3_eV_of_the_conduction_band_bottom_percent": {"Nb 4d": 84, "O 2p": 9, "Se 4p": 3, "Pb 6p": 1, "the rest": 3}, "shares_of_the_highest_filled_state_percent": {"O 2p": 54, "Cl 3p": 17, "Pb 6s": 16, "Se 4p": 4, "Pb 6p": 1, "Nb 4d": 1, "the rest": 7}, "shares_of_the_lowest_empty_state_percent": {"Nb 4d": 85, "O 2p": 6, "Se 4p": 3, "Pb 6p": 2, "the rest": 3}}, "ground_state": {"method": "r²SCAN", "program": "our DFT code", "energy_above_hull_meV_per_atom": 0, "magnetic_order": "none"}, "run_times": {"this_property": ["Our DFT code, r²SCAN single point with density of states (28 atoms, 45 k-points, 420-point k-mesh for the density of states): 2.3 min on 16 vCPUs (AMD EPYC)."]}}